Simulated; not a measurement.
{"formula": "Mg2PN3", "space_group": "Cmc2_1", "property": "phonon spectrum", "method": {"name": "harmonic phonons by finite displacements in r²SCAN", "program": "The DFT code for the forces and phonopy 4.13 for the interpolation, with our own scripts for the force constants and sums", "known_error": "In our tests of r²SCAN on insulators without moments, the highest optical frequency at Γ, without any longitudinal shift, was typically 1.3% from the measured one (91 crystals) and the entropy at 298 K 1.2% (62), with nine in ten within about 6 and 4%, but one soft polar mode was 30% too low."}, "notes": ["The force constants are from frozen waves at 8 distinct wavevectors, on a superlattice that is at least 11 Å across.", "The LO–TO splitting is from Born charges and ε∞ found by perturbation theory with r²SCAN.", "The optical frequencies at Γ are without the shift of the longitudinal modes.", "The sums over the modes are given whether or not the crystal survives to each temperature, and leave out anharmonicity and thermal expansion.", "An instability between the calculated wavevectors could be missed, as could a weak one to a uniform strain.", "The Debye temperature is that of a Debye spectrum with the same mean frequency, and can lie far from the usual one, which rests on the sound waves.", "The dispersion's lines are in the reciprocal axes of the conventional cell, and run from Γ up to the wave that doubles the primitive cell. A point with * is interpolated, which is least sure for the lowest branches, and can make a real mode imaginary. At ζ = 0 the longitudinal modes have their shift for that direction.", "Wavevectors q are in the reciprocal axes of the conventional cell.", "The remaining notes are on the crystal's structure and ground state.", "The gap in r²SCAN is typically 20 to 30% too narrow, by our tests."], "values": {"has_imaginary_modes": false, "highest_frequency_cm-1": 1124, "optical_frequencies_at_gamma_cm-1": [241, 261, 262, 272, 276, 316, 322, 342, 346, 376, 391, 403, 413, 417, 439, 448, 451, 479, 503, 549, 556, 589, 642, 648, 651, 661, 778, 896, 904, 972, 979, 982, 1003], "highest_longitudinal_frequency_at_gamma_cm-1": 1124, "frequencies_at_zone_boundary_cm-1": {"q = (0, 0, 1/2)": [112, 112, 192, 192, 193, 193, 235, 235, 339, 339, 357, 357, 386, 386, 391, 391, 438, 438, 475, 475, 523, 523, 572, 572, 622, 622, 626, 626, 777, 777, 937, 937, 980, 980, 997, 997], "q = (1, 0, 0)": [120, 157, 183, 188, 237, 255, 274, 295, 298, 332, 344, 347, 363, 365, 388, 392, 403, 434, 452, 465, 484, 516, 548, 563, 575, 647, 652, 672, 686, 784, 905, 921, 957, 974, 1030, 1104], "q = (1/2, 1/2, 0)": [128, 188, 193, 200, 202, 250, 270, 284, 300, 316, 325, 333, 349, 363, 375, 400, 425, 443, 462, 464, 475, 533, 542, 559, 619, 638, 641, 669, 674, 800, 905, 936, 978, 1011, 1024, 1045], "q = (1, 0, 1/2)": [143, 143, 188, 188, 234, 234, 289, 289, 293, 293, 317, 317, 370, 370, 406, 406, 445, 445, 455, 455, 508, 508, 557, 557, 634, 634, 645, 645, 768, 768, 918, 918, 1004, 1004, 1018, 1018], "q = (1/2, 1/2, 1/2)": [157, 157, 169, 169, 241, 241, 274, 274, 287, 287, 311, 311, 396, 396, 413, 413, 442, 442, 473, 473, 509, 509, 542, 542, 619, 619, 642, 642, 779, 779, 935, 935, 989, 989, 1010, 1010]}, "dispersion_cm-1": {"(ζ, 0, 0)": {"ζ = 0": [0, 0, 0, 241, 261, 262, 272, 276, 316, 322, 342, 348, 376, 391, 403, 414, 417, 448, 451, 455, 503, 522, 549, 556, 589, 642, 648, 661, 684, 778, 896, 904, 972, 982, 1003, 1124], "ζ = 1/2*": [76, 102, 163, 224, 237, 274, 279, 282, 293, 305, 324, 339, 367, 391, 397, 424, 428, 432, 441, 458, 505, 511, 550, 558, 582, 648, 649, 664, 689, 782, 904, 905, 970, 977, 1015, 1116], "ζ = 1": [120, 157, 183, 188, 237, 255, 274, 295, 298, 332, 344, 347, 363, 365, 388, 392, 403, 434, 452, 465, 484, 516, 548, 563, 575, 647, 652, 672, 686, 784, 905, 921, 957, 974, 1030, 1104]}, "(0, ζ, 0)": {"ζ = 0": [0, 0, 0, 241, 261, 262, 272, 276, 316, 322, 342, 346, 376, 391, 413, 417, 421, 439, 451, 463, 479, 503, 549, 556, 629, 642, 651, 652, 661, 801, 904, 966, 979, 982, 1003, 1048], "ζ = 1/2*": [125, 133, 182, 214, 233, 249, 273, 283, 290, 317, 326, 345, 362, 379, 383, 399, 409, 445, 448, 456, 472, 536, 542, 556, 619, 639, 648, 667, 669, 800, 905, 961, 962, 1006, 1021, 1044], "ζ = 1": [120, 157, 183, 188, 237, 255, 274, 295, 298, 332, 344, 347, 363, 365, 388, 392, 403, 434, 452, 465, 484, 516, 548, 563, 575, 647, 652, 672, 686, 784, 905, 921, 957, 974, 1030, 1104]}, "(0, 0, ζ)": {"ζ = 0": [0, 0, 0, 241, 261, 262, 272, 316, 322, 342, 346, 351, 376, 393, 403, 413, 417, 439, 448, 454, 479, 549, 556, 557, 589, 648, 648, 651, 736, 778, 896, 972, 972, 979, 982, 1035], "ζ = 1/4*": [103, 117, 154, 183, 191, 244, 248, 282, 316, 337, 343, 367, 382, 399, 399, 404, 427, 439, 457, 471, 502, 531, 558, 591, 598, 615, 640, 647, 756, 786, 907, 961, 977, 978, 982, 1025], "ζ = 1/2": [112, 112, 192, 192, 193, 193, 235, 235, 339, 339, 357, 357, 386, 386, 391, 391, 438, 438, 475, 475, 523, 523, 572, 572, 622, 622, 626, 626, 777, 777, 937, 937, 980, 980, 997, 997]}}, "density_of_states": {"bin_width_cm-1": 100, "percent_of_modes": [1, 9, 15, 16, 17, 10, 12, 4, 1, 11, 6, 0]}, "mean_frequency_cm-1": 509, "mean_frequency_by_element_cm-1": {"Mg": 328, "P": 568, "N": 610}, "debye_temperature_of_the_mean_frequency_K": 977, "widest_gap_cm-1": 92, "branch_groups": [{"branches": 30, "range_cm-1": [0, 804], "kinetic_energy_percent": {"N": 45, "Mg": 40, "P": 16}}, {"branches": 6, "range_cm-1": [896, 1124], "kinetic_energy_percent": {"N": 77, "P": 22}}], "zero_point_energy_meV_per_atom": 94.7, "vibrational_free_energy_meV_per_atom": {"50 K": 95, "100 K": 94, "200 K": 90, "298 K": 80, "600 K": 20, "1000 K": -111}, "vibrational_entropy_J_per_K_mol_atoms": {"50 K": 0.3, "100 K": 1.8, "200 K": 6.8, "298 K": 12.2, "600 K": 25.5, "1000 K": 37.1}, "isochoric_heat_capacity_J_per_K_mol_atoms": {"50 K": 0.8, "100 K": 4.1, "200 K": 11.1, "298 K": 15.7, "600 K": 21.6, "1000 K": 23.6}, "isochoric_specific_heat_at_298_K_J_per_g_K": 0.774, "mean_on_site_force_constant_N_per_m": {"Mg": 176, "P": 734, "N": 365}, "rms_displacement_along_one_axis_at_298_K_Å": {"Mg": 0.074, "P": 0.052, "N": 0.069}, "rms_displacement_along_one_axis_at_0_K_Å": {"Mg": 0.05, "P": 0.037, "N": 0.051}, "rms_displacement_by_axis_at_298_K_Å": {"Mg": {"a": 0.067, "b": 0.069, "c": 0.084}, "P": {"a": 0.054, "b": 0.051, "c": 0.052}, "N": {"a": 0.068, "b": 0.065, "c": 0.072}}}, "structure": {"cell": {"a": 9.723, "b": 5.653, "c": 4.708}, "sites": [["Mg", "8b", 0.1633, 0.1662, 0], ["P", "4a", 0, 0.338, 0.478], ["N", "4a", 0, 0.3901, 0.1236], ["N", "8b", 0.1405, 0.1968, 0.5498]], "relaxed_in": "r²SCAN", "starting_structure": "a calculated one from the Materials Project"}, "ground_state": {"method": "r²SCAN", "program": "dft", "energy_above_hull_meV_per_atom": 0, "magnetic_order": "none"}, "notes_on_the_results": {"notes": ["The zone's boundary is listed only where a wave doubles the cell. The softest mode there has 63% of its kinetic energy on Mg and 36% on N. Mg moves furthest."]}, "run_times": {"this_property": ["r²SCAN single point, 23 runs (12 atoms, 128 k-points): 14 to 29 s each on 4 vCPUs (AMD EPYC), summing to 8.2 min.", "r²SCAN single point, 105 runs: from 8 s (24 atoms, 64 k-points) to 34 s (48 atoms, 32 k-points) on 16 vCPUs, summing to 26 min.", "r²SCAN DFPT permittivity and Born charges with their ground state (12 atoms, 72 k-points, further k-points of its own for the field's response): 5 s on 16 vCPUs (AMD EPYC).", "phonopy, phonon spectrum and thermal properties from given force constants (12 atoms): 3 s on 4 vCPUs (AMD EPYC).", "phonopy, phonon density of states from given force constants (12 atoms): 2 s on 4 vCPUs (AMD EPYC).", "phonopy, phonon dispersion from given force constants (12 atoms): 2 s on 4 vCPUs (AMD EPYC).", "Together these used 7.4 vCPU-hours."]}}